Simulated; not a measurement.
{"formula": "HgCdTe2", "space_group": "Cm", "property": "Seebeck coefficient against doping and temperature", "of": {"carriers": "holes"}, "method": {"name": "Boltzmann equation at a constant relaxation time, on HSE06's bands with spin–orbit coupling, as our own script fitted them to its levels and r²SCAN's", "program": "The DFT code and BoltzTraP2 26.3.1", "known_error": "In our tests on five undoped semimetals at 300 K, it had the wrong sign in two, and missed the measured coefficients by 8 to 79 μV/K, while it gave another, Fe₂VAl, a false gap of about 1 eV. In later tests with the DFT code on ScAs and WSi₂, whose bands overlap by over 1 eV, it had the right signs, and missed their small coefficients by up to 7 μV/K. In our tests on 16 doped crystals with gaps under 1 eV in r²SCAN, it missed 66 measured coefficients by 20 μV/K in the median, and nine in ten by under 70."}, "notes": ["BoltzTraP2 interpolated the bands from 260 k-points that symmetry leaves distinct, and misses further points near the edges by about 2 meV.", "The undoped values hang on the gap, and the coefficient above all on the assumption that electrons and holes have the same relaxation time. At 300 and 600 K they hold only for a perfect crystal, since a real one's defects can outnumber so few carriers. At 300 K the coefficient can be tens of μV/K off, since the sums count no state over 18 kT from the Fermi level.", "Each mass is that of one parabolic band with as many holes and the same conductivity or Seebeck coefficient. Those are of the holes alone, and count the undoped crystal's own among them.", "The values without an axis are for grains of all orientations side by side. In so low a symmetry the axes are the conductivity's principal ones, which are found anew at each doping and temperature.", "While one sign of carrier conducts, the coefficient depends on how the relaxation time changes with energy, and not on its length. The second set of values has scattering in proportion to the density of states, which in doped crystals missed measurements by more, nearly always falling short, and sometimes had the wrong sign.", "The highest power factor is sought among the dopings of 10¹⁷ to 10²¹ per cm³ that give the coefficient the carriers' own sign, and leave the Fermi level within 0.5 eV of the gap.", "Doping only moves the Fermi level in the static crystal's bands, which is crude at 10²¹ per cm³. Phonon drag and polarons are left out, and whether the crystal can be so doped or so heated isn't calculated.", "The remaining notes are on the crystal's structure and ground state.", "The ground state's two gaps alone don't show whether spin–orbit coupling has inverted the bands.", "With spin–orbit coupling a gap in r²SCAN+rVV10 is usually too narrow, unless the bands are inverted, so it needn't be nearer the real one than the gap without."], "caution": "Some of these results are doubtful; see the notes after them.", "structure": {"cell": {"a": 15.299, "b": 4.614, "c": 7.979, "beta": 100.05}, "sites": [["Hg", "2a", 0, 0, 0], ["Hg", "2a", 0.25, 0, 0.7497], ["Cd", "2a", 0.5001, 0, 0.4996], ["Cd", "2a", 0.7501, 0, 0.2491], ["Te", "2a", 0.1878, 0, 0.0629], ["Te", "2a", 0.4376, 0, 0.812], ["Te", "2a", 0.6872, 0, 0.5613], ["Te", "2a", 0.9374, 0, 0.3134]], "relaxed_in": "r²SCAN+rVV10", "starting_structure": "a calculated one from the Alexandria database"}, "values": {"net_doping_per_cm3": [1e+18, 1e+19, 1e+20, 1e+21], "seebeck_coefficient_microvolt_per_K": {"300 K": [443, 250, 92, 27], "600 K": [492, 341, 161, 52], "900 K": [-9, 374, 211, 76]}, "seebeck_coefficient_with_scattering_by_density_of_states_microvolt_per_K": {"300 K": [386, 199, 56, 8], "600 K": [-218, 265, 111, 17], "900 K": [-281, -111, 143, 28]}, "seebeck_coefficient_by_axis_microvolt_per_K": {"best conducting": {"300 K": [441, 249, 92, 28], "600 K": [492, 340, 161, 56], "900 K": [-9, 374, 212, 82]}, "second": {"300 K": [441, 249, 91, 27], "600 K": [492, 340, 160, 54], "900 K": [-9, 372, 211, 79]}, "third": {"300 K": [446, 252, 92, 27], "600 K": [494, 342, 162, 47], "900 K": [-8, 374, 210, 65]}}, "conductivity_over_relaxation_time_1e18_per_ohm_m_s": {"300 K": [0.059, 0.59, 5.6, 44], "600 K": [0.058, 0.56, 5.3, 43], "900 K": [0.18, 0.54, 5.1, 42]}, "conductivity_over_relaxation_time_by_axis_1e18_per_ohm_m_s": {"best conducting": {"300 K": [0.062, 0.61, 5.7, 45], "600 K": [0.06, 0.57, 5.5, 45], "900 K": [0.18, 0.56, 5.2, 44]}, "second": {"300 K": [0.06, 0.59, 5.5, 44], "600 K": [0.058, 0.55, 5.3, 43], "900 K": [0.18, 0.54, 5.0, 42]}, "third": {"300 K": [0.057, 0.57, 5.5, 43], "600 K": [0.057, 0.54, 5.2, 42], "900 K": [0.17, 0.53, 5.0, 40]}}, "undoped_seebeck_coefficient_microvolt_per_K": {"300 K": -613, "600 K": -294, "900 K": -193}, "undoped_seebeck_coefficient_with_scattering_by_density_of_states_microvolt_per_K": {"300 K": -736, "600 K": -354, "900 K": -231}, "undoped_seebeck_coefficient_by_axis_microvolt_per_K": {"best conducting": {"300 K": -611, "600 K": -295, "900 K": -193}, "second": {"300 K": -610, "600 K": -294, "900 K": -193}, "third": {"300 K": -617, "600 K": -295, "900 K": -192}}, "undoped_conductivity_over_relaxation_time_1e18_per_ohm_m_s": {"300 K": 0.00016, "600 K": 0.035, "900 K": 0.25}, "undoped_conductivity_over_relaxation_time_by_axis_1e18_per_ohm_m_s": {"best conducting": {"300 K": 0.00016, "600 K": 0.036, "900 K": 0.26}, "second": {"300 K": 0.00015, "600 K": 0.034, "900 K": 0.25}, "third": {"300 K": 0.00015, "600 K": 0.034, "900 K": 0.25}}, "undoped_carriers_of_each_sign_per_cm3": {"300 K": 260000000000000.0, "600 K": 7e+16, "900 K": 6.1e+17}, "fermi_level_below_the_valence_band_top_eV": {"300 K": [-0.07, 0.0, 0.11, 0.43], "600 K": [-0.19, -0.07, 0.08, 0.42], "900 K": [-0.32, -0.16, 0.05, 0.41]}, "conductivity_mass_in_electron_masses": {"300 K": [0.47, 0.48, 0.51, 0.64], "600 K": [0.5, 0.51, 0.53, 0.65], "900 K": [0.53, 0.54, 0.55, 0.67]}, "seebeck_mass_in_electron_masses": {"300 K": [0.67, 0.68, 0.7, 0.91], "600 K": [0.7, 0.71, 0.73, 0.89], "900 K": [0.74, 0.74, 0.76, 0.87]}, "highest_power_factor_over_relaxation_time_1e10_W_per_m_K2_s": {"300 K": 4.9, "600 K": 14, "900 K": 27}, "doping_at_that_power_factor_per_cm3": {"300 K": 5e+19, "600 K": 2e+20, "900 K": 4e+20}, "seebeck_coefficient_at_that_power_factor_microvolt_per_K": {"300 K": 131, "600 K": 123, "900 K": 124}, "gap_of_these_bands_eV": 0.46}, "ground_state": {"method": "r²SCAN+rVV10", "program": "dft", "energy_above_hull_meV_per_atom": 5, "magnetic_order": "none"}, "notes_on_the_results": {"notes": ["The bands are r²SCAN's, corrected by a fit to HSE06's own levels at 49 k-points. Near the edges the fit misses a point that is left out of it by about 13 meV, on average.", "The bands have a gap of 0.46 eV, against a gap of 0.10 eV in r²SCAN with spin–orbit coupling.", "Within 0.3 eV of their top, the valence bands have maxima at Γ (one valley, shared by 2 bands).", "The undoped crystal's own electrons and holes change the coefficient by 10 μV/K or more up to 10¹⁸ per cm³ at 600 K and up to 10¹⁹ at 900 K, and the second set's often at heavier doping and lower temperature too. Those values, of which some even have their sign reversed, hang on the gap, and on giving electrons and holes the same relaxation time.", "The remaining notes are on the crystal's structure and ground state.", "In r²SCAN+rVV10, a gap as narrow as this crystal's is often half the real one, or less."]}, "run_times": {"this_property": ["r²SCAN single point, 2 runs (8 atoms): 9 s (36 k-points) and 19 s (128 k-points) on 4 vCPUs (AMD EPYC).", "r²SCAN single point with band energies (8 atoms, 80 k-points, bands at 141 k-points): 17 s on 16 vCPUs (AMD EPYC).", "r²SCAN single point with band energies, 2 runs (8 atoms, 80 k-points, bands at 5 k-points): 10 s each on 4 vCPUs (AMD EPYC).", "r²SCAN+SOC single point with band energies, 7 runs (8 atoms, 80 k-points): from 21 s (bands at 7 k-points) to 57 s (bands at 95 k-points) on 16 vCPUs (AMD EPYC), summing to 4.3 min.", "Gaussian-process model of a hybrid's correction to the bands, 4 runs: 1 to 2 s each on 4 vCPUs (AMD EPYC), summing to 6 s.", "HSE06+SOC single point with band energies, 3 runs (8 atoms, 16 k-points, light settings): from 4.4 min (bands at 12 k-points) to 5.9 min (bands at 18 k-points) on 16 vCPUs (AMD EPYC), summing to 15 min.", "BoltzTraP2, band interpolation and Boltzmann transport (8 atoms, 14 bands, 260 irreducible k-points): 14 s on 4 vCPUs (AMD EPYC).", "BoltzTraP2, band interpolation and search for valleys (8 atoms, 14 bands, 260 irreducible k-points): 9 s on 4 vCPUs (AMD EPYC).", "Together these used 5.2 vCPU-hours."]}}